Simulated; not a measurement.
{"series": "infrared bands: recombinative desorption, as the site's atoms change (reaction: H* + H* → H₂(g); crystal: Si; face: (001)-2×1; cover of the other sites: H; site: two neighbouring top atoms that aren't dimerised)", "what_changes": "the site's atoms", "about": "These values are gathered from the members' own records, and the series may have further members that aren't given here. A pair of members is compared in the methods that have both. The methods disagree on it if two put it in opposite orders, each by more than any stated margin, and it's otherwise too close to tell if one is within that margin. Signs are counted likewise. A percentage is null where the mean size is within the margin. Agreement between methods doesn't show that they're right.", "quantities": [{"quantity": "the harmonic wavenumber of the mean A–H stretch of AH, after the step, in cm⁻¹", "methods_and_checks": ["Plane-wave PAW DFT on slabs in VASP 6.6.1, with each method's force constants at its own minimum, for the atoms around the named group alone. In the quantity's name, M stands for an added group's central atom, A for one of the face's own atoms other than C, N, O or a chalcogen, and Hal for a halogen. A mean is over r²SCAN+rVV10's modes of that motion, by our code's assignment, whatever their phase or intensity, so neither it nor a highest mode need be where a member's band peaks. The other methods' modes are matched to those. Anharmonicity, which these values lack, lowers a stretch of H by about 4%, or more if it's hydrogen-bonded. Against 31 measured bands of groups on semiconductors, r²SCAN+rVV10's wavenumbers (with anharmonicity for stretches of H, and otherwise harmonic) are a median 0.6% off, or 12 cm⁻¹, with 12 too high. 30 are within 6%, and the worst is 7% off. Of 23 differences of 20 cm⁻¹ or more between like bands, 23 have the right sign, and their median error is 30%. That passed our marks, which were a median of 2.5%, nine in ten within 6%, four signs in five, and differences to 50%."], "members": [{"member": "with one atom from each of two neighbouring top atoms that aren't dimerised (GeH–H and GeH–H)", "note": "Here it's the mean Ge–H stretch of GeH on Ge and two Si.", "r²SCAN+rVV10": 2074.0, "rev-vdW-DF2": 1982.0, "PBEsol": 2013.0}, {"member": "with one atom from each of two neighbouring top atoms that aren't dimerised (SiH–H and GeH–H)", "note": "Here it mixes the Ge–H stretch of GeH on three Si (50%) and the Si–H stretch of SiH on Ge and two Si (50%).", "r²SCAN+rVV10": 2115.0, "rev-vdW-DF2": 2033.0, "PBEsol": 2055.0}, {"member": "with one atom from each of two neighbouring top atoms that aren't dimerised (SiH–H and SiH–H)", "note": "Here it's the mean Si–H stretch of SiH on three Si.", "r²SCAN+rVV10": 2153.0, "rev-vdW-DF2": 2081.0, "PBEsol": 2096.0}], "agreement": {"margin": 10.0, "all methods": {"on_each_member's_sign": {"agree": 3, "disagree": 0}, "on_each_pair's_order": {"agree": 3, "disagree": 0}}, "rev-vdW-DF2 against r²SCAN+rVV10": {"on_each_member's_sign": {"agree": 3, "disagree": 0}, "on_each_pair's_order": {"agree": 3, "disagree": 0}, "mean_difference": -82.0, "mean_absolute_difference_as_percent_of_the_mean_size": 3.9, "mean_absolute_difference_in_changes_between_members_as_percent_of_their_mean_size": 25.3}, "PBEsol against r²SCAN+rVV10": {"on_each_member's_sign": {"agree": 3, "disagree": 0}, "on_each_pair's_order": {"agree": 3, "disagree": 0}, "mean_difference": -59.3, "mean_absolute_difference_as_percent_of_the_mean_size": 2.8, "mean_absolute_difference_in_changes_between_members_as_percent_of_their_mean_size": 5.1}}}]}